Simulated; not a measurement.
{"formula": "Mg2Ir5SnB2", "space_group": "P4/mbm", "property": "orbital make-up of the electronic states", "method": {"name": "r²SCAN, with Löwdin's projections of the states", "program": "our DFT code", "known_error": "In our tests on 61 crystals, our DFT code and VASP agreed within 0.05 eV on a centre and 1 point on a share nine times in ten, but another choice of orbitals often changes a share by 10 to 60% of itself, and typically moves a centre by 0.1 eV, or by 0.3 for an early metal's d and 0.7 for a metal's p."}, "notes": ["Our DFT code projects the states on free atoms' orbitals, made orthogonal by Löwdin's method, and our own script averages over energy, so counts and shares are approximate.", "A shell's centre is the mean energy of the middle 80% of its filled states, over all its element's atoms, and its marks are the means around their 10% and 90% points. Its count includes its share of the bonds, so a formally empty shell has one too.", "Energies are from the Fermi level, and states are counted down to −12 eV, or −17 for Sn 5s, Sn 5p and B 2p. A shell may have gaps between its marks, so its centre is a mean and needn't be a level. Weight in a distant band can pull a mark far out, and the centre too.", "Densities of states are of both spins, and are converged to about 5%, except beside narrow peaks and in dips. Those at the Fermi level are averaged over about 0.1 eV, so beside a steep edge they take in its tail.", "The rest of the states lies in shells that aren't named, such as most elements' outer s, or in no orbital, as between the atoms. Most metals' empty p shells aren't projected on, so their neighbours' counts and shares take in part of that weight.", "These states are calculated without spin–orbit coupling, which would split Ir 5d and Sn 5p."], "values": {"filled_shells": {"Ir 5d": {"electrons_per_atom": 8.1, "centre_eV": -3.43, "lower_mark_eV": -6.5, "upper_mark_eV": -1.3}, "Sn 5s": {"electrons_per_atom": 1.3, "centre_eV": -9.33, "lower_mark_eV": -11.8, "upper_mark_eV": -5.3}, "Sn 5p": {"electrons_per_atom": 2.9, "centre_eV": -4.98, "lower_mark_eV": -8.7, "upper_mark_eV": -1.7}, "B 2p": {"electrons_per_atom": 2.6, "centre_eV": -5.48, "lower_mark_eV": -7.9, "upper_mark_eV": -1.8}}, "states_at_the_fermi_level_per_eV_per_atom": 0.13, "mean_states_per_eV_per_atom_in_ranges_from_the_fermi_level": {"−1.5 to 0 eV": 0.43, "−0.3 to 0 eV": 0.16, "0 to 0.3 eV": 0.15, "0 to 1.5 eV": 0.32}, "shares_at_the_fermi_level_percent": {"Ir 5d": 59, "B 2p": 11, "Sn 5p": 6, "the rest": 24}, "states_at_the_fermi_level_per_eV_per_atom_of_its_element": {"Ir 5d": 0.15, "Sn 5s": 0.005, "Sn 5p": 0.073, "B 2p": 0.069}}, "structure": {"cell": {"a": 9.607, "c": 2.972}, "sites": [["Mg", "4g", 0.1764, 0.6764, 0], ["Ir", "2c", 0, 0.5, 0.5], ["Ir", "8j", 0.0723, 0.2224, 0.5], ["Sn", "2a", 0, 0, 0], ["B", "4g", 0.3779, 0.8779, 0]], "relaxed_in": "r²SCAN", "starting_structure": "a calculated one from the Alexandria database"}, "ground_state": {"method": "r²SCAN", "program": "our DFT code", "energy_above_hull_meV_per_atom": 0, "magnetic_order": "none"}, "notes_on_the_results": {"notes": ["Within 1.5 eV of the Fermi level the density of states, per eV and atom and averaged over about 0.1 eV, is highest (1.04) at the lower end of that range. Within 1.5 eV of the Fermi level it is lowest (0.13) at the Fermi level."]}, "run_times": {"this_property": ["Our DFT code, r²SCAN single point with density of states (20 atoms, 192 k-points, 1,078-point k-mesh for the density of states): 58 s on 16 vCPUs (Intel Xeon)."]}}